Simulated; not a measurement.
{"formula": "Mg6PtIn", "space_group": "R-3m", "property": "Bader charges", "method": {"name": "r²SCAN, with Bader's analysis of the density", "program": "our DFT code", "known_error": "In our tests on over 100 crystals, our DFT code's and VASP's mean charges of an element differed by 0.01 e in the median, and by about 0.3 e at most, in perchlorates, where our DFT code's match a calculation with all the electrons."}, "notes": ["Sites are numbered by element in the order of the structure's list, and are given only where an element's atoms differ by 0.05 e or more.", "A Bader charge is not an oxidation state: in a salt it's usually smaller, and in an alloy it also counts how the atoms share the space.", "Our own script averages the atoms' charges, and gives any maximum of the density on a bond between two like atoms of a non-metal or metalloid to those atoms.", "Electrons between the atoms, as in an electride, count as an atom's unless the density has a maximum there.", "The values leave out spin–orbit coupling."], "values": {"mean_charges_e": {"Mg": 1.39, "Pt": -5.02, "In": -3.33}, "charges_of_unlike_sites_e": {"Mg1": 1.45, "Mg2": 1.2, "Mg3": 1.52}, "mean_basin_volumes_Å3": {"Mg": 7.8, "Pt": 56.9, "In": 51.5}}, "structure": {"cell": {"a": 4.784, "c": 23.505}, "sites": [["Mg", "6c", 0, 0, 0.117], ["Mg", "6c", 0, 0, 0.2511], ["Mg", "6c", 0, 0, 0.3695], ["Pt", "3a", 0, 0, 0], ["In", "3b", 0, 0, 0.5]], "relaxed_in": "r²SCAN", "starting_structure": "a calculated one from the Alexandria database"}, "ground_state": {"method": "r²SCAN", "program": "our DFT code", "energy_above_hull_meV_per_atom": 73, "magnetic_order": "none"}, "run_times": {"this_property": ["Our DFT code, r²SCAN single point with Bader charges (8 atoms, 784 k-points): 28 s on 4 vCPUs (Intel Xeon)."]}}